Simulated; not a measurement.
{"formula": "Cu7Ag", "space_group": "C2/m", "property": "electric field gradients and quadrupole couplings", "method": {"name": "r²SCAN", "program": "dft", "known_error": "In our tests on 74 crystals, 83 quadrupole couplings of various elements lay typically 10% from the measured ones, and within 25% four times in five, though small ones can be far off."}, "notes": ["The gradients are for atoms at rest. Vzz is the tensor's principal value of largest size. A coupling is the size of eQVzz/h, for the isotope's tabulated quadrupole moment Q (Stone, IAEA, INDC(NDS)-0833, 2021). A site's number counts its element's sites in the structure's order."], "caution": "Some of these results are doubtful; see the notes after them.", "structure": {"cell": {"a": 10.991, "b": 2.618, "c": 8.626, "beta": 128.06}, "sites": [["Cu", "2a", 0, 0, 0], ["Cu", "4i", 0.131, 0, 0.3676], ["Cu", "4i", 0.2587, 0, 0.7651], ["Cu", "4i", 0.3751, 0, 0.1208], ["Ag", "2d", 0, 0.5, 0.5]], "relaxed_in": "r²SCAN", "starting_structure": "a calculated one from the Open Quantum Materials Database"}, "values": {"sites": {"Cu1": {"Vzz_1e21_V_per_m2": -0.31, "asymmetry": 0.2, "Vzz_axis": "at 33° to its shortest bond (to Cu)", "isotope": "63Cu", "quadrupole_coupling_size_MHz": 1.66, "highest_NQR_line_MHz": 0.838}, "Cu2": {"Vzz_1e21_V_per_m2": 0.18, "asymmetry": 0.03, "Vzz_axis": "at 63° to its shortest bond (to Cu)", "isotope": "63Cu", "quadrupole_coupling_size_MHz": 0.954, "highest_NQR_line_MHz": 0.477}, "Cu3": {"Vzz_1e21_V_per_m2": -0.19, "asymmetry": 0.4, "Vzz_axis": "at 46° to its shortest bond (to Cu)", "isotope": "63Cu", "quadrupole_coupling_size_MHz": 0.99, "highest_NQR_line_MHz": 0.508}, "Cu4": {"Vzz_1e21_V_per_m2": -0.17, "asymmetry": 0.71, "Vzz_axis": "along c", "isotope": "63Cu", "quadrupole_coupling_size_MHz": 0.916, "highest_NQR_line_MHz": 0.495}, "Ag": {"Vzz_1e21_V_per_m2": 1.29, "asymmetry": 0.65}}}, "ground_state": {"method": "r²SCAN", "program": "dft", "energy_above_hull_meV_per_atom": 58, "magnetic_order": "none"}, "notes_on_the_results": {"notes": ["At Cu1, a coarser mesh of k-points changes the gradient by 25%.", "At Cu2, a coarser mesh of k-points changes the gradient by 14%.", "At Cu3, a coarser mesh of k-points changes the gradient by 7%.", "At Cu4, a coarser mesh of k-points changes the gradient by 24%.", "By Löwdin's projections, Cu1's d orbitals hold 9.80 electrons, and dxy + dx²−y² − (dxz + dyz)/2 − dz² is 0.00, with z along the axis of Vzz; Cu2's d orbitals hold 9.81 electrons, and dxy + dx²−y² − (dxz + dyz)/2 − dz² is 0.00, with z along the axis of Vzz; Cu3's d orbitals hold 9.81 electrons, and dxy + dx²−y² − (dxz + dyz)/2 − dz² is 0.00, with z along the axis of Vzz. These counts move charge from anions to cations, so they compare only between sites with like neighbours, and to about 0.03 electron. A positive imbalance makes Vzz more positive, but uneven p orbitals, which aren't counted, often outweigh it.", "At Ag, a coarser mesh of k-points may change the gradient by up to a quarter, or by 0.04 × 10²¹ V/m² where it is small.", "The remaining notes are on the crystal's structure and ground state.", "Another structure of this formula, one from OQMD in space group Pmmm, lies 7 meV per atom below the crystal."]}, "run_times": {"this_property": ["r²SCAN single point with electric field gradients, 2 runs (8 atoms): 30 s (1,920 k-points) and 59 s (4,320 k-points) on 16 vCPUs (AMD EPYC).", "r²SCAN single point (8 atoms, 960 k-points): 22 s on 16 vCPUs (AMD EPYC).", "Together these used 30 vCPU-minutes."]}}